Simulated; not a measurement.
{"material": "amorphous SiO₂/largely crystalline HfO₂ with an oxide layer of Hg", "family": "dipole layers between amorphous silica and largely crystalline hafnia", "design": {"dopant": "Hg", "codopant": null, "share": 50}, "added_cations_1e14_per_cm2": {"Hg": 7.26}, "method": "Learned potentials made this structure. NEP89 quenched the two films, and PET-MAD relaxed them, and then, with every mass set to 25 u, melted the middle of the stack at 5000 K, held it at 3200 K for 4.5 ps, cooled it to 1400 K in 9 ps and then to 100 K, and relaxed it. r²SCAN at 500 eV (PAW, Γ point, dipole correction) then relaxed it for up to 12 steps, towards 0.12 eV/Å. Atoms tagged 0 stayed where the potentials put them, and those tagged 2 moved as one body. The undoped stacks' and crystalline oxides' values were calculated beforehand in the DFT code, with the same PAW files. A threshold shift is the vacuum step of a blank, which is the same stack with a layer of HfO₂, less this stack's.", "check_against_measurements": "This method missed its check: for six elements, differences between mean shifts were 0.32 V off, where 0.25 was allowed and predicting no change gives 0.44. That supports a large change's direction, and not its size. The other quantities are unchecked. No measured shift was compared for Hg.", "limits": "There is no silicon channel, gate metal or fixed charge, and the layer was put at the interface by hand. The potentials have no explicit long-range electrostatics. PET-MAD's energies favour large dipoles more than r²SCAN's do, so it probably exaggerates differences between layers. The slab's free faces can set its gap. The melt's height is fixed by an assumed volume for each oxide, which the added thickness mostly repeats.", "note": "This is one small glass. Its step scatters from glass to glass by 0.6 to 1.2 V, depending on the layer, so only the mean of many is a prediction. A state's shares are as the DFT code divides it among the atoms, and another division would give other shares.", "zero_of_the_shifts": "The blank only adds HfO₂ to HfO₂, which should shift nothing, yet its vacuum step lies 0.26 ± 0.05 V from that of the stack with no layer, for an unknown cause. So the zero of these shifts is unsure by about that much, and those from the blank were mostly more negative than the measured ones.", "r2SCAN": {"vacuum_step_hafnia_less_silica_eV": -0.984, "slab_gap_eV": 0.593, "highest_filled_state_shares": {"Si": 0.0, "O": 0.94, "Hf": 0.04, "Hg": 0.01}, "lowest_empty_state_shares": {"Si": 0.01, "O": 0.47, "Hf": 0.03, "Hg": 0.49}, "threshold_shift_V": -0.617, "largest_force_left_eV_per_angstrom": 0.636, "dopants": {"Hg": {"effective_coordination_number": 2.1, "oxygen_bond_angstrom": 2.056, "share_of_its_oxygens_on_Si": 0.62, "share_of_its_oxygens_on_Hf": 0.44}}, "Si_O_Si_bridges": 42, "oxygens_on_one_Si": 12, "O_O_bonds": 0}, "structure_from_the_learned_potentials": {"cell_angstrom": [10.5, 10.5, 29.0], "elements": "Si Si Si Si O Si O O O O O O O O Si O Si O O O O Si Si O Si O Si Si O Si O Si O O Si O O Si Si O Si O O O Si O Si O O O O O O O O Si O O O Si O O O O O O Si O O O Si O O O O Hf Hf Hf O O Hf O Hf O Hf O O Hf O O Hf Hf O O Hf Hf O O Hf Hf O O O O Hf O O Hf O Hf O O Hf O O O O O O O Hf O O O O Hf Hf O O O O O Hf Hf O O O O O O O O Hf Hf Hg Hg O O O Hg O Hg O O Hg Hg Hg O Hg O", "tags": "1011010101001010100110011001000000101001000111001101111100101101010111101222222221111221111221211111112211122121212122121112112122111222121222221111111111111111", "positions_angstrom": [[7.254, 0.307, 13.826], [0.029, 0.477, 6.238], [7.907, 2.992, 12.818], [1.458, 0.742, 9.848], [0.359, 4.674, 5.599], [9.943, 3.069, 10.626], [9.82, 3.483, 7.621], [9.984, 9.467, 12.107], [0.684, 6.24, 7.808], [7.885, 7.913, 11.274], [0.181, 1.954, 5.586], [3.672, 9.9, 7.89], [0.593, 6.83, 10.23], [10.15, 7.222, 5.61], [4.09, 4.262, 9.467], [7.643, 7.976, 5.688], [10.43, 5.79, 9.189], [6.54, 6.491, 7.486], [8.519, 3.264, 5.318], [6.064, 0.222, 8.711], [3.692, 9.376, 13.027], [5.299, 6.483, 8.498], [2.772, 0.63, 7.289], [7.814, 4.396, 13.615], [8.527, 9.4, 11.433], [7.267, 3.893, 7.54], [9.726, 9.904, 8.759], [2.039, 6.483, 10.923], [4.418, 3.445, 7.989], [9.18, 8.419, 6.114], [9.658, 9.838, 5.439], [4.358, 3.107, 6.419], [4.987, 6.878, 5.407], [2.139, 1.494, 8.517], [1.521, 5.261, 13.906], [1.559, 10.446, 6.446], [5.658, 0.362, 14.086], [0.732, 6.16, 6.178], [6.57, 6.749, 5.898], [5.249, 8.031, 8.961], [3.713, 6.039, 6.07], [9.44, 8.628, 7.733], [3.912, 6.239, 7.674], [4.054, 3.01, 10.486], [4.918, 9.62, 8.965], [2.786, 7.928, 11.035], [8.556, 4.02, 8.495], [9.779, 0.637, 7.683], [9.412, 3.058, 12.134], [0.034, 5.474, 14.521], [2.232, 6.563, 5.677], [0.428, 1.821, 10.448], [5.369, 5.305, 9.594], [7.46, 10.324, 12.266], [8.549, 3.014, 9.748], [4.13, 10.352, 14.298], [7.074, 5.351, 5.247], [8.817, 5.601, 8.818], [1.788, 3.654, 13.703], [9.993, 3.36, 6.01], [0.217, 4.375, 10.033], [2.317, 0.201, 11.119], [3.708, 4.437, 5.722], [0.721, 9.877, 9.36], [3.584, 1.677, 6.33], [1.735, 5.952, 12.417], [7.146, 3.866, 5.916], [2.869, 5.325, 10.045], [4.556, 9.815, 10.548], [8.649, 10.04, 9.931], [3.29, 9.418, 11.455], [5.812, 2.971, 5.685], [2.774, 0.682, 17.868], [0.732, 6.671, 23.7], [7.736, 6.671, 23.693], [4.236, 0.052, 22.222], [5.985, 2.717, 23.323], [7.735, 0.054, 22.224], [5.985, 4.187, 21.93], [9.487, 6.716, 21.737], [9.484, 2.716, 23.329], [5.641, 8.226, 17.768], [4.165, 9.674, 18.2], [7.458, 6.774, 15.037], [0.386, 8.911, 17.637], [5.986, 6.715, 21.737], [9.486, 4.188, 21.939], [4.092, 4.517, 18.382], [8.014, 2.425, 19.083], [9.569, 4.945, 18.23], [8.644, 5.228, 15.186], [7.736, 5.302, 22.22], [7.731, 3.864, 23.75], [2.456, 3.778, 17.05], [0.735, 5.304, 22.225], [7.476, 4.21, 18.389], [4.227, 0.46, 20.028], [9.572, 7.477, 17.509], [1.001, 4.321, 18.501], [2.305, 1.488, 19.576], [2.429, 8.519, 17.98], [0.451, 2.472, 18.994], [2.482, 1.468, 21.74], [2.484, 9.44, 21.939], [9.49, 1.05, 19.488], [0.787, 0.228, 20.163], [7.918, 1.783, 13.925], [0.733, 0.054, 22.226], [5.987, 1.464, 21.74], [5.971, 7.068, 19.503], [2.481, 6.718, 21.742], [7.815, 4.047, 16.448], [4.235, 5.303, 22.221], [7.987, 9.762, 14.819], [4.237, 6.669, 23.696], [7.732, 0.181, 20.159], [9.484, 9.439, 21.934], [4.236, 3.862, 23.748], [4.226, 8.247, 19.787], [5.986, 9.436, 21.933], [6.175, 1.347, 19.502], [2.823, 3.402, 19.5], [7.762, 7.874, 19.584], [0.734, 1.422, 23.7], [0.809, 5.496, 20.13], [9.386, 6.752, 19.439], [2.485, 2.716, 23.326], [7.7, 5.39, 20.062], [7.734, 9.113, 23.75], [0.732, 9.114, 23.751], [3.109, 1.088, 14.195], [4.235, 5.646, 20.08], [2.435, 7.186, 19.64], [2.484, 7.967, 23.327], [4.236, 9.111, 23.75], [0.735, 3.864, 23.753], [9.69, 10.448, 17.905], [7.735, 1.422, 23.699], [5.902, 5.589, 18.056], [4.234, 1.42, 23.695], [2.485, 4.189, 21.937], [9.484, 1.467, 21.743], [5.985, 7.965, 23.323], [9.484, 7.966, 23.323], [0.086, 9.252, 13.978], [6.357, 1.5, 10.279], [0.956, 8.976, 15.702], [2.478, 5.867, 18.16], [4.065, 9.508, 15.703], [7.572, 7.284, 13.124], [0.539, 8.0, 19.587], [5.082, 4.365, 15.144], [5.588, 3.154, 18.754], [5.792, 0.376, 17.892], [7.034, 8.938, 16.471], [2.772, 2.309, 15.748], [3.063, 7.686, 15.487], [6.682, 2.801, 11.804], [3.02, 3.182, 12.201], [2.691, 5.815, 14.882]]}, "structure_after_r2SCAN": {"cell_angstrom": [10.5, 10.5, 29.0], "elements": "Si Si Si Si O Si O O O O O O O O Si O Si O O O O Si Si O Si O Si Si O Si O Si O O Si O O Si Si O Si O O O Si O Si O O O O O O O O Si O O O Si O O O O O O Si O O O Si O O O O Hf Hf Hf O O Hf O Hf O Hf O O Hf O O Hf Hf O O Hf Hf O O Hf Hf O O O O Hf O O Hf O Hf O O Hf O O O O O O O Hf O O O O Hf Hf O O O O O Hf Hf O O O O O O O O Hf Hf Hg Hg O O O Hg O Hg O O Hg Hg Hg O Hg O", "tags": "1011010101001010100110011001000000101001000111001101111100101101010111101222222221111221111221211111112211122121212122121112112122111222121222221111111111111111", "positions_angstrom": [[7.361, 0.299, 13.79], [0.029, 0.477, 6.238], [7.974, 3.069, 12.838], [1.46, 0.73, 9.837], [0.359, 4.674, 5.599], [9.95, 3.05, 10.607], [9.82, 3.483, 7.621], [10.03, 9.439, 11.996], [0.684, 6.24, 7.808], [7.841, 7.942, 11.318], [0.181, 1.954, 5.586], [3.672, 9.9, 7.89], [0.571, 6.828, 10.227], [10.15, 7.222, 5.61], [4.078, 4.273, 9.435], [7.643, 7.976, 5.688], [10.428, 5.785, 9.178], [6.54, 6.491, 7.486], [8.519, 3.264, 5.318], [6.032, 0.272, 8.758], [3.693, 9.383, 13.022], [5.299, 6.483, 8.498], [2.772, 0.63, 7.289], [8.011, 4.419, 13.705], [8.543, 9.403, 11.394], [7.267, 3.893, 7.54], [9.726, 9.904, 8.759], [2.016, 6.46, 10.909], [4.418, 3.445, 7.989], [9.18, 8.419, 6.114], [9.658, 9.838, 5.439], [4.358, 3.107, 6.419], [4.987, 6.878, 5.407], [2.139, 1.494, 8.517], [1.609, 5.232, 13.88], [1.559, 10.446, 6.446], [5.768, 0.261, 14.109], [0.732, 6.16, 6.178], [6.57, 6.749, 5.898], [5.26, 8.04, 8.95], [3.713, 6.039, 6.07], [9.44, 8.628, 7.733], [3.912, 6.239, 7.674], [4.043, 3.008, 10.448], [4.918, 9.628, 8.969], [2.77, 7.896, 11.079], [8.556, 4.02, 8.495], [9.779, 0.637, 7.683], [9.446, 3.003, 12.128], [0.172, 5.419, 14.617], [2.232, 6.563, 5.677], [0.437, 1.806, 10.445], [5.361, 5.301, 9.59], [7.559, 10.422, 12.224], [8.545, 3.013, 9.752], [4.208, 10.311, 14.263], [7.074, 5.351, 5.247], [8.817, 5.601, 8.818], [1.85, 3.608, 13.71], [9.993, 3.36, 6.01], [0.214, 4.367, 10.03], [2.318, 0.18, 11.11], [3.708, 4.437, 5.722], [0.72, 9.869, 9.356], [3.584, 1.677, 6.33], [1.654, 5.862, 12.366], [7.146, 3.866, 5.916], [2.85, 5.321, 10.015], [4.557, 9.78, 10.56], [8.621, 10.034, 9.898], [3.283, 9.392, 11.444], [5.812, 2.971, 5.685], [2.602, 0.9, 17.516], [0.569, 6.796, 23.413], [7.572, 6.796, 23.406], [4.072, 0.177, 21.935], [5.821, 2.842, 23.036], [7.572, 0.179, 21.937], [5.821, 4.312, 21.643], [9.324, 6.841, 21.45], [9.321, 2.841, 23.042], [5.698, 8.518, 17.636], [4.094, 9.871, 17.871], [7.788, 6.807, 15.122], [0.294, 9.157, 17.552], [5.823, 6.84, 21.45], [9.322, 4.313, 21.652], [3.942, 4.719, 18.172], [7.841, 2.602, 18.862], [9.346, 4.981, 17.48], [8.828, 5.212, 15.393], [7.572, 5.427, 21.933], [7.568, 3.989, 23.463], [2.558, 3.985, 16.724], [0.572, 5.429, 21.938], [7.248, 4.354, 18.187], [4.062, 0.629, 19.694], [9.524, 7.687, 17.371], [0.841, 4.453, 18.158], [2.148, 1.644, 19.292], [2.35, 8.72, 17.797], [0.292, 2.604, 18.614], [2.318, 1.593, 21.453], [2.32, 9.565, 21.652], [9.321, 1.225, 19.229], [0.634, 0.361, 19.82], [7.848, 1.85, 13.973], [0.57, 0.179, 21.939], [5.823, 1.589, 21.453], [5.859, 7.269, 19.29], [2.318, 6.844, 21.455], [7.4, 3.884, 16.187], [4.072, 5.428, 21.934], [8.179, 9.792, 14.734], [4.073, 6.794, 23.408], [7.554, 0.33, 19.847], [9.32, 9.564, 21.647], [4.072, 3.987, 23.461], [4.147, 8.438, 19.524], [5.822, 9.562, 21.646], [6.021, 1.514, 19.26], [2.59, 3.578, 19.197], [7.656, 8.049, 19.453], [0.571, 1.547, 23.414], [0.415, 5.494, 19.767], [9.272, 6.957, 19.25], [2.321, 2.841, 23.039], [7.662, 5.528, 19.745], [7.57, 9.238, 23.463], [0.568, 9.239, 23.464], [3.352, 1.183, 14.096], [4.047, 5.858, 19.821], [2.391, 7.387, 19.411], [2.32, 8.092, 23.04], [4.072, 9.236, 23.462], [0.572, 3.989, 23.466], [9.467, 10.614, 17.634], [7.572, 1.546, 23.412], [5.735, 5.784, 17.812], [4.071, 1.545, 23.408], [2.322, 4.314, 21.65], [9.321, 1.592, 21.456], [5.822, 8.09, 23.036], [9.32, 8.091, 23.036], [0.154, 9.305, 13.857], [6.337, 1.575, 10.314], [0.943, 9.124, 15.631], [2.281, 6.032, 17.918], [4.005, 9.563, 15.676], [7.796, 7.242, 13.184], [0.469, 8.141, 19.44], [5.769, 2.814, 15.316], [5.42, 3.355, 18.566], [5.616, 0.727, 17.53], [7.211, 9.065, 16.419], [2.984, 2.401, 15.635], [2.83, 7.696, 15.478], [6.699, 2.893, 11.873], [2.996, 3.194, 12.126], [2.839, 5.859, 14.685]]}, "run_times": ["melt and quench of 2 cells with the learned potential PET-MAD, 64 runs (160 atoms): 2,447 to 7,797 s each on 4 vCPUs (AMD EPYC, Intel Xeon).", "r²SCAN relaxation, 121 runs (160 atoms): 114 to 1,939 s each on 16 vCPUs (AMD EPYC, Intel Xeon).", "HSE06 single point, 3 runs (160 atoms): 553 to 1,151 s each on 16 vCPUs (AMD EPYC, Intel Xeon)."]}